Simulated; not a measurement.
{"formula": "Ag2HfF8", "space_group": "P-3m1", "property": "orbital make-up of the electronic states", "method": {"name": "r²SCAN, with Löwdin's projections of the states", "program": "our DFT code", "known_error": "In our tests on 61 crystals, our DFT code and VASP agreed within 0.05 eV on a centre and 1 point on a share nine times in ten, but another choice of orbitals often changes a share by 10 to 60% of itself, and typically moves a centre by 0.1 eV, or by 0.3 for an early metal's d and 0.7 for a metal's p."}, "notes": ["Our DFT code projects the states on free atoms' orbitals, made orthogonal by Löwdin's method, and our own script averages over energy, so counts and shares are approximate.", "A shell's centre is the mean energy of the middle 80% of its filled states, over all its element's atoms, and its marks are the means around their 10% and 90% points. Its count includes its share of the bonds, so a formally empty shell has one too.", "What a shell has below the lowest energy that is counted, as in the 2s bands of N, O and F, is left out, so its count can be short.", "Energies are from the valence-band top, and states are counted down to −12 eV. A shell may have gaps between its marks, so its centre is a mean and needn't be a level. Weight in a distant band can pull a mark far out, and the centre too.", "The shares of the highest filled and the lowest empty state are means over any states that are degenerate with them. Those within 0.3 eV can differ, since a flatter band nearby can outweigh that state.", "The rest of the states lies in shells that aren't named, such as most elements' outer s, or in no orbital, as between the atoms. Most metals' empty p shells aren't projected on, so their neighbours' counts and shares take in part of that weight.", "These states are calculated without spin–orbit coupling, which would split Hf 5d.", "The remaining notes are on the crystal's structure and ground state.", "r²SCAN can choose the wrong magnetic order, or give one to a crystal that really has none."], "caution": "The crystal's structure or ground state is in some doubt; see the notes after the results.", "values": {"filled_shells": {"Ag 4d": {"electrons_per_atom": 9.3, "centre_eV": -1.81, "lower_mark_eV": -4.2, "upper_mark_eV": -0.4}, "Hf 5d": {"electrons_per_atom": 1.4, "centre_eV": -3.66, "lower_mark_eV": -4.7, "upper_mark_eV": -1.7}, "F 2p": {"electrons_per_atom": 5.6, "centre_eV": -2.6, "lower_mark_eV": -4.5, "upper_mark_eV": -0.8}}, "shares_within_0.3_eV_of_the_valence_band_top_percent": {"Ag 4d": 55, "F 2p": 42, "the rest": 2}, "shares_within_0.3_eV_of_the_conduction_band_bottom_percent": {"Ag 4d": 61, "F 2p": 34, "Hf 5d": 1, "the rest": 4}, "shares_of_the_highest_filled_state_percent": {"Ag 4d": 50, "F 2p": 46, "the rest": 3}, "shares_of_the_lowest_empty_state_percent": {"Ag 4d": 64, "F 2p": 31, "the rest": 5}}, "structure": {"cell": {"a": 6.761, "c": 4.156}, "sites": [["Ag", "2d", "1/3", "2/3", 0.262], ["Hf", "1a", 0, 0, 0], ["F", "2d", "1/3", "2/3", 0.7621], ["F", "6i", 0.1449, 0.8551, 0.2547]], "relaxed_in": "r²SCAN", "starting_structure": "a calculated one from the Alexandria database"}, "ground_state": {"method": "r²SCAN", "program": "our DFT code", "energy_above_hull_meV_per_atom": 121, "magnetic_order": "antiferromagnetic"}, "notes_on_the_results": {"notes": ["The remaining notes are on the crystal's structure and ground state.", "Without a U, the gap in r²SCAN of a compound with moments on an open d shell can be several times too narrow."]}, "run_times": {"this_property": ["Our DFT code, r²SCAN single point with density of states (22 atoms, 100 k-points, 700-point k-mesh for the density of states, spin-polarised): 38 s on 16 vCPUs (AMD EPYC)."]}}